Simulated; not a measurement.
{"material": "amorphous Sc₁O₁.₂₉N₀.₁₄ on Si", "family": "amorphous insulators on silicon, germanium and other cubic channels", "design": {"channel": "Si", "host": "Sc", "guest": null, "share": 0.3, "nitrogen": 0.1}, "what": "one periodic stack of amorphous Sc₁O₁.₂₉N₀.₁₄ and Si(001), with two interfaces", "formula": "Sc49N9O76Si88", "method": "A stack is periodic, with two abrupt interfaces on Si(001), and has no native oxide, interlayer, hydrogen or fixed charge. The insulator has just enough extra anions to take the electrons of the faces' cut bonds. The insulator was melted and quenched between the faces by the learned potential PET-MAD, with every mass set to 25 u, under restraints that keep the channel whole, its back bonds free of anions, the anions apart and the film unpolarised. Then r²SCAN relaxed it for up to about eight steps at one k-point, with the channel's inner planes held, and lined up the two sides by the potentials at their atoms. The insulator's edges are medians over 6 cells of the glass alone, which PET-MAD quenched and r²SCAN relaxed. They are from PBE0 with 1/ε∞ of exact exchange, in one snapshot of PET-MAD's zero-point and 300 K vibrations. The channel's edges are HSE06's at r²SCAN's lattice, with the valence edge raised as spin–orbit coupling raises r²SCAN's. The code is our DFT code, but for the channel's lattice and spin–orbit shift and the glass's ε∞, which are VASP's.", "check_against_measurements": {"summary": "This method failed its check, against internal photoemission from one group on 12 channels and photoemission from seven groups on silicon. Between channels, a change in the insulator's conduction edge over the channel's valence edge was 0.68 eV off (root mean square), where 0.5 was allowed and predicting no change gives 0.70. A change of insulator was 0.69 eV off for electrons, against 0.64, and 0.87 for holes, against 0.92. Without silica, both were about twice as far off as predicting no change. Against internal photoemission, the conduction edges of insulators other than silica lay 0.5 eV too low on silicon, on average, and 0.5 eV too high on germanium. Barriers for holes were 0.7 eV too high on average, and Al₂O₃'s and HfO₂'s on silicon 0.9 to 2.3 eV too high. Nine of the alloy channels weren't compared, SiGe among them. The channel's gap, which the barrier for electrons subtracts, is unchecked, as are the density, the permittivity and the bonds.", "properties": {}}, "caveats": ["The potential feels no long-range field, and it sets where the ions near the interface end up, and so the interface's dipole. Melting eight pairs again in r²SCAN moved their mean barriers by up to 0.7 eV, and the standard errors leave that out.", "A stack has a gap if r²SCAN gives it over 0.3 eV at its one k-point. The others are averaged in, and the mean is unsound if they are the majority.", "By our own rule, a cell is partly crystallised if its cations' strongest Bragg peak is over half a perfect crystal's. Glassy ones have 0.15 to 0.4 of it, and some lie between.", "The hybrid's gaps of these glasses can miss those of real films by about 2 eV either way. Silica's is 9.9 eV against a measured 8.9 (Afanas'ev and Stesmans, 2000)."], "against_photoemission": "This very pair wasn't compared. In the check's Sc₂O₃ on Si, the insulator's conduction edge over the channel's valence edge is 0.33 eV below one group's measured value, and the barrier for holes is 0.51 eV above what follows from that group's gap of the insulator. Nitrogen moves the valence edge, and this design may miss by another amount.", "this_stack": {"electron_barrier_ev": 1.95, "hole_barrier_ev": 1.988, "r2scan_gap_at_one_k_point_ev": 0.652}, "mean_of_all_stacks": {"electron_barrier_ev": 1.734, "hole_barrier_ev": 2.204, "percent_with_a_gap": 80.0}, "partly_crystallised": false, "strongest_bragg_peak_of_the_cations": 0.222, "mean_atom_of_the_channel_faces": {"bonds_to_insulator_anions": 1.938, "bonds_to_insulator_cations": 0.0, "bonds_along_the_face": 0.0, "share_with_under_four_bonds": 0.062}, "largest_force_left_ev_angstrom": 0.11, "quench_ps": 13.8, "structure_from_learned_potential": {"lattice_angstrom": [[10.88, 0.0, 0.0], [0.0, 10.88, 0.0], [0.0, 0.0, 29.666]], "sites_fractional": [["Si", 0.0255, 0.0149, 0.4569], ["Si", 0.234, 0.2189, 0.4539], ["Si", 0.9757, 0.5026, 0.4602], ["Si", 0.2765, 0.781, 0.4672], ["Si", 0.4769, 0.9824, 0.4534], ["Si", 0.7878, 0.2731, 0.4636], ["Si", 0.5324, 0.5396, 0.4686], ["Si", 0.7305, 0.7459, 0.4699], ["Si", 0.1266, 0.3836, 0.4171], ["Si", 0.3731, 0.1219, 0.4055], ["Si", 0.1305, 0.8676, 0.4142], ["Si", 0.3796, 0.6308, 0.4191], ["Si", 0.633, 0.3861, 0.4165], ["Si", 0.8806, 0.128, 0.4139], ["Si", 0.6291, 0.873, 0.4139], ["Si", 0.8624, 0.6378, 0.4154], ["Si", 0.0044, 0.2559, 0.3681], ["Si", 0.2458, 0.9939, 0.3647], ["Si", 0.9978, 0.7502, 0.3685], ["Si", 0.2553, 0.5038, 0.3703], ["Si", 0.5052, 0.2577, 0.3678], ["Si", 0.7518, 0.002, 0.3685], ["Si", 0.5004, 0.7502, 0.3684], ["Si", 0.7528, 0.5037, 0.3672], ["Si", 0.125, 0.125, 0.3209], ["Si", 0.375, 0.375, 0.3209], ["Si", 0.125, 0.625, 0.3209], ["Si", 0.375, 0.875, 0.3209], ["Si", 0.625, 0.125, 0.3209], ["Si", 0.875, 0.375, 0.3209], ["Si", 0.625, 0.625, 0.3209], ["Si", 0.875, 0.875, 0.3209], ["Si", 0.0, 0.0, 0.275], ["Si", 0.25, 0.25, 0.275], ["Si", 0.0, 0.5, 0.275], ["Si", 0.25, 0.75, 0.275], ["Si", 0.5, 0.0, 0.275], ["Si", 0.75, 0.25, 0.275], ["Si", 0.5, 0.5, 0.275], ["Si", 0.75, 0.75, 0.275], ["Si", 0.125, 0.375, 0.2292], ["Si", 0.375, 0.125, 0.2292], ["Si", 0.125, 0.875, 0.2292], ["Si", 0.375, 0.625, 0.2292], ["Si", 0.625, 0.375, 0.2292], ["Si", 0.875, 0.125, 0.2292], ["Si", 0.625, 0.875, 0.2292], ["Si", 0.875, 0.625, 0.2292], ["Si", 0.0, 0.25, 0.1834], ["Si", 0.25, 0.0, 0.1834], ["Si", 0.0, 0.75, 0.1834], ["Si", 0.25, 0.5, 0.1834], ["Si", 0.5, 0.25, 0.1834], ["Si", 0.75, 0.0, 0.1834], ["Si", 0.5, 0.75, 0.1834], ["Si", 0.75, 0.5, 0.1834], ["Si", 0.125, 0.125, 0.1375], ["Si", 0.375, 0.375, 0.1375], ["Si", 0.125, 0.625, 0.1375], ["Si", 0.375, 0.875, 0.1375], ["Si", 0.625, 0.125, 0.1375], ["Si", 0.875, 0.375, 0.1375], ["Si", 0.625, 0.625, 0.1375], ["Si", 0.875, 0.875, 0.1375], ["Si", 0.0027, 0.9969, 0.0911], ["Si", 0.2518, 0.2498, 0.0892], ["Si", 0.0014, 0.4994, 0.0904], ["Si", 0.2575, 0.7424, 0.0943], ["Si", 0.5014, 0.0018, 0.0911], ["Si", 0.752, 0.2479, 0.0905], ["Si", 0.5012, 0.5, 0.0902], ["Si", 0.7514, 0.7515, 0.0888], ["Si", 0.1277, 0.3756, 0.0427], ["Si", 0.3834, 0.1278, 0.0427], ["Si", 0.1331, 0.8626, 0.0505], ["Si", 0.3752, 0.6243, 0.0441], ["Si", 0.6281, 0.3768, 0.0443], ["Si", 0.8797, 0.1216, 0.0436], ["Si", 0.6243, 0.8806, 0.0429], ["Si", 0.885, 0.6315, 0.043], ["Si", 0.9847, 0.2667, 0.9958], ["Si", 0.2656, 0.9767, 0.0059], ["Si", 0.0413, 0.7288, 0.9971], ["Si", 0.2372, 0.5172, 0.9961], ["Si", 0.53, 0.2351, 0.9949], ["Si", 0.7333, 0.0206, 0.9956], ["Si", 0.4748, 0.7761, 0.9995], ["Si", 0.7702, 0.4903, 0.0004], ["Sc", 0.9946, 0.4047, 0.5556], ["Sc", 0.3392, 0.3715, 0.546], ["Sc", 0.1788, 0.1125, 0.7548], ["O", 0.5489, 0.7867, 0.8619], ["O", 0.3959, 0.5373, 0.6893], ["O", 0.0646, 0.4956, 0.6165], ["O", 0.7637, 0.0808, 0.8562], ["O", 0.6953, 0.1711, 0.626], ["O", 0.7418, 0.3324, 0.881], ["O", 0.6451, 0.1389, 0.9801], ["N", 0.0061, 0.2207, 0.9413], ["N", 0.2932, 0.6361, 0.6024], ["O", 0.5162, 0.5166, 0.8681], ["Sc", 0.8152, 0.1951, 0.5734], ["Sc", 0.4517, 0.5412, 0.6239], ["Sc", 0.9987, 0.7363, 0.6503], ["Sc", 0.1674, 0.8729, 0.8427], ["O", 0.4524, 0.8633, 0.5744], ["O", 0.619, 0.9346, 0.6663], ["O", 0.3062, 0.0089, 0.8827], ["Sc", 0.8893, 0.3733, 0.9163], ["O", 0.2568, 0.5, 0.866], ["Sc", 0.6128, 0.3074, 0.7248], ["Sc", 0.2187, 0.8535, 0.7015], ["Sc", 0.338, 0.3789, 0.7337], ["O", 0.8617, 0.3645, 0.6048], ["O", 0.6033, 0.6558, 0.6226], ["O", 0.8461, 0.6305, 0.6618], ["Sc", 0.7562, 0.0549, 0.6742], ["O", 0.6846, 0.7013, 0.7282], ["O", 0.0819, 0.967, 0.7231], ["O", 0.5025, 0.0277, 0.7973], ["O", 0.4961, 0.2758, 0.9435], ["O", 0.031, 0.489, 0.7996], ["Sc", 0.1221, 0.6319, 0.7666], ["Sc", 0.9441, 0.0754, 0.8302], ["Sc", 0.6695, 0.7208, 0.8032], ["O", 0.2432, 0.0033, 0.5593], ["O", 0.4213, 0.0964, 0.6256], ["O", 0.7442, 0.8242, 0.586], ["O", 0.2639, 0.0003, 0.7967], ["Sc", 0.01, 0.335, 0.6591], ["N", 0.1842, 0.3552, 0.6915], ["O", 0.3102, 0.4522, 0.955], ["O", 0.8586, 0.069, 0.7652], ["O", 0.7468, 0.5429, 0.8001], ["Sc", 0.9031, 0.2544, 0.7506], ["O", 0.7291, 0.2766, 0.7802], ["O", 0.4588, 0.2682, 0.6899], ["O", 0.5174, 0.2537, 0.8522], ["O", 0.9789, 0.2341, 0.5406], ["Sc", 0.5287, 0.2573, 0.62], ["Sc", 0.2709, 0.8262, 0.5837], ["O", 0.2214, 0.7356, 0.516], ["N", 0.8808, 0.8912, 0.6761], ["O", 0.8852, 0.3859, 0.472], ["O", 0.5919, 0.4241, 0.6049], ["O", 0.0506, 0.019, 0.8859], ["O", 0.5186, 0.4203, 0.7662], ["O", 0.9984, 0.8191, 0.9567], ["O", 0.0403, 0.2149, 0.7972], ["O", 0.7921, 0.9724, 0.9477], ["Sc", 0.8291, 0.5692, 0.7311], ["O", 0.4775, 0.2261, 0.5569], ["O", 0.9267, 0.1722, 0.6864], ["O", 0.527, 0.7362, 0.9501], ["O", 0.6341, 0.118, 0.7212], ["O", 0.2944, 0.7475, 0.881], ["Sc", 0.2075, 0.5357, 0.6597], ["Sc", 0.6388, 0.3949, 0.8256], ["Sc", 0.4195, 0.0399, 0.5551], ["Sc", 0.146, 0.6164, 0.9017], ["O", 0.1741, 0.4307, 0.5392], ["O", 0.1286, 0.1203, 0.4727], ["Sc", 0.5374, 0.5835, 0.7292], ["O", 0.1718, 0.0365, 0.9692], ["Sc", 0.6258, 0.6333, 0.9049], ["O", 0.767, 0.71, 0.8693], ["O", 0.064, 0.7134, 0.8532], ["N", 0.1377, 0.6228, 0.9745], ["Sc", 0.547, 0.2503, 0.4976], ["O", 0.929, 0.0274, 0.5904], ["O", 0.401, 0.8756, 0.715], ["O", 0.1567, 0.8861, 0.64], ["O", 0.9853, 0.506, 0.8916], ["O", 0.3527, 0.3686, 0.614], ["O", 0.9946, 0.5574, 0.511], ["Sc", 0.9202, 0.8888, 0.751], ["N", 0.1309, 0.6788, 0.6985], ["O", 0.3184, 0.2422, 0.4975], ["Sc", 0.3893, 0.3864, 0.8991], ["Sc", 0.1807, 0.1352, 0.9108], ["N", 0.3751, 0.8924, 0.4778], ["Sc", 0.0262, 0.024, 0.6572], ["Sc", 0.2729, 0.2201, 0.6515], ["O", 0.2512, 0.7605, 0.7906], ["Sc", 0.7166, 0.7833, 0.6604], ["N", 0.6189, 0.6514, 0.4945], ["Sc", 0.3756, 0.1331, 0.831], ["Sc", 0.4089, 0.8731, 0.7799], ["Sc", 0.898, 0.8604, 0.5543], ["Sc", 0.3623, 0.6251, 0.8304], ["O", 0.9304, 0.6989, 0.7676], ["O", 0.3701, 0.8828, 0.9802], ["O", 0.6708, 0.467, 0.6964], ["O", 0.5315, 0.0644, 0.4952], ["O", 0.2697, 0.5085, 0.7792], ["Sc", 0.5948, 0.7522, 0.5621], ["O", 0.2904, 0.2522, 0.783], ["O", 0.4723, 0.4448, 0.5056], ["Sc", 0.1443, 0.6088, 0.5577], ["O", 0.8738, 0.3786, 0.9873], ["Sc", 0.172, 0.3798, 0.8186], ["Sc", 0.4713, 0.0383, 0.6879], ["Sc", 0.98, 0.9965, 0.9472], ["Sc", 0.0817, 0.0918, 0.555], ["Sc", 0.629, 0.1788, 0.8985], ["O", 0.9114, 0.4074, 0.712], ["O", 0.2635, 0.2607, 0.8732], ["O", 0.9853, 0.9666, 0.5066], ["Sc", 0.426, 0.8737, 0.9046], ["O", 0.49, 0.6916, 0.7834], ["N", 0.726, 0.2316, 0.513], ["Sc", 0.7034, 0.906, 0.8753], ["O", 0.729, 0.8909, 0.8025], ["O", 0.5639, 0.0037, 0.9022], ["O", 0.0159, 0.9262, 0.8078], ["O", 0.7252, 0.5322, 0.9507], ["O", 0.1103, 0.1783, 0.6218], ["Sc", 0.9193, 0.6069, 0.8371], ["Sc", 0.6816, 0.0745, 0.7881], ["O", 0.2812, 0.0867, 0.7003], ["O", 0.0227, 0.7489, 0.5815], ["Sc", 0.7396, 0.4909, 0.6331]]}, "structure_after_r2scan": {"lattice_angstrom": [[10.88, 0.0, 0.0], [0.0, 10.88, 0.0], [0.0, 0.0, 29.666]], "sites_fractional": [["Si", 0.0243, 0.0161, 0.4578], ["Si", 0.2321, 0.2203, 0.4529], ["Si", 0.969, 0.4991, 0.4594], ["Si", 0.2681, 0.7724, 0.4659], ["Si", 0.4743, 0.9801, 0.4544], ["Si", 0.7808, 0.2707, 0.4647], ["Si", 0.5292, 0.5364, 0.4693], ["Si", 0.7311, 0.7479, 0.4721], ["Si", 0.1221, 0.3827, 0.4162], ["Si", 0.372, 0.1212, 0.4052], ["Si", 0.1252, 0.8675, 0.4135], ["Si", 0.3774, 0.6251, 0.418], ["Si", 0.6289, 0.3836, 0.4167], ["Si", 0.8767, 0.1273, 0.4145], ["Si", 0.6298, 0.8721, 0.4144], ["Si", 0.8577, 0.6391, 0.4153], ["Si", 0.0016, 0.2534, 0.3683], ["Si", 0.2448, 0.992, 0.3652], ["Si", 0.9955, 0.7479, 0.3681], ["Si", 0.2527, 0.5012, 0.3695], ["Si", 0.5041, 0.256, 0.3676], ["Si", 0.7506, 0.0006, 0.3684], ["Si", 0.5001, 0.7498, 0.3693], ["Si", 0.7509, 0.5026, 0.3678], ["Si", 0.125, 0.125, 0.3209], ["Si", 0.375, 0.375, 0.3209], ["Si", 0.125, 0.625, 0.3209], ["Si", 0.375, 0.875, 0.3209], ["Si", 0.625, 0.125, 0.3209], ["Si", 0.875, 0.375, 0.3209], ["Si", 0.625, 0.625, 0.3209], ["Si", 0.875, 0.875, 0.3209], ["Si", 0.0, 0.0, 0.275], ["Si", 0.25, 0.25, 0.275], ["Si", 0.0, 0.5, 0.275], ["Si", 0.25, 0.75, 0.275], ["Si", 0.5, 0.0, 0.275], ["Si", 0.75, 0.25, 0.275], ["Si", 0.5, 0.5, 0.275], ["Si", 0.75, 0.75, 0.275], ["Si", 0.125, 0.375, 0.2292], ["Si", 0.375, 0.125, 0.2292], ["Si", 0.125, 0.875, 0.2292], ["Si", 0.375, 0.625, 0.2292], ["Si", 0.625, 0.375, 0.2292], ["Si", 0.875, 0.125, 0.2292], ["Si", 0.625, 0.875, 0.2292], ["Si", 0.875, 0.625, 0.2292], ["Si", 0.0, 0.25, 0.1834], ["Si", 0.25, 0.0, 0.1834], ["Si", 0.0, 0.75, 0.1834], ["Si", 0.25, 0.5, 0.1834], ["Si", 0.5, 0.25, 0.1834], ["Si", 0.75, 0.0, 0.1834], ["Si", 0.5, 0.75, 0.1834], ["Si", 0.75, 0.5, 0.1834], ["Si", 0.125, 0.125, 0.1375], ["Si", 0.375, 0.375, 0.1375], ["Si", 0.125, 0.625, 0.1375], ["Si", 0.375, 0.875, 0.1375], ["Si", 0.625, 0.125, 0.1375], ["Si", 0.875, 0.375, 0.1375], ["Si", 0.625, 0.625, 0.1375], ["Si", 0.875, 0.875, 0.1375], ["Si", 0.0012, 0.9972, 0.0915], ["Si", 0.2501, 0.2508, 0.0895], ["Si", 0.9999, 0.4996, 0.0904], ["Si", 0.2565, 0.7429, 0.0946], ["Si", 0.4996, 0.0025, 0.0913], ["Si", 0.7497, 0.2486, 0.0904], ["Si", 0.4994, 0.5007, 0.0905], ["Si", 0.7497, 0.7518, 0.0894], ["Si", 0.1249, 0.3746, 0.0425], ["Si", 0.378, 0.1261, 0.0431], ["Si", 0.1293, 0.8618, 0.0515], ["Si", 0.3713, 0.6228, 0.0441], ["Si", 0.6229, 0.376, 0.0441], ["Si", 0.8759, 0.1192, 0.0436], ["Si", 0.6203, 0.8788, 0.0432], ["Si", 0.8798, 0.6307, 0.0434], ["Si", 0.9803, 0.2646, 0.9968], ["Si", 0.2601, 0.9746, 0.0065], ["Si", 0.0337, 0.7308, 0.9988], ["Si", 0.2299, 0.5196, 0.9962], ["Si", 0.5222, 0.2336, 0.9959], ["Si", 0.7254, 0.0198, 0.9959], ["Si", 0.4698, 0.775, 0.0004], ["Si", 0.767, 0.4873, 0.001], ["Sc", 0.9842, 0.3988, 0.5537], ["Sc", 0.3326, 0.3721, 0.5468], ["Sc", 0.1662, 0.1018, 0.7558], ["O", 0.5397, 0.7801, 0.8629], ["O", 0.3861, 0.5331, 0.6893], ["O", 0.054, 0.4947, 0.6149], ["O", 0.7511, 0.0752, 0.856], ["O", 0.6855, 0.1648, 0.6256], ["O", 0.731, 0.326, 0.8817], ["O", 0.6374, 0.1383, 0.9804], ["N", 0.9975, 0.2169, 0.9423], ["N", 0.2863, 0.6291, 0.6006], ["O", 0.5066, 0.5102, 0.8686], ["Sc", 0.8073, 0.1889, 0.5737], ["Sc", 0.4441, 0.538, 0.6245], ["Sc", 0.9883, 0.7262, 0.6489], ["Sc", 0.1535, 0.8663, 0.8444], ["O", 0.4456, 0.8561, 0.5731], ["O", 0.6075, 0.9282, 0.6672], ["O", 0.2947, 0.0016, 0.8829], ["Sc", 0.8764, 0.3711, 0.9175], ["O", 0.2456, 0.4917, 0.8651], ["Sc", 0.6018, 0.3031, 0.726], ["Sc", 0.2082, 0.8452, 0.6997], ["Sc", 0.3259, 0.3717, 0.7344], ["O", 0.8542, 0.3585, 0.6046], ["O", 0.5967, 0.6495, 0.6216], ["O", 0.8355, 0.6242, 0.6625], ["Sc", 0.7447, 0.0488, 0.6742], ["O", 0.6737, 0.6949, 0.7289], ["O", 0.0722, 0.9567, 0.7227], ["O", 0.4895, 0.0206, 0.7961], ["O", 0.484, 0.2729, 0.9446], ["O", 0.0202, 0.4835, 0.7993], ["Sc", 0.1127, 0.6229, 0.7647], ["Sc", 0.9321, 0.0684, 0.8303], ["Sc", 0.6566, 0.7144, 0.8044], ["O", 0.2404, 0.0002, 0.5583], ["O", 0.4139, 0.0911, 0.6275], ["O", 0.7375, 0.8197, 0.5867], ["O", 0.2518, 0.9918, 0.7977], ["Sc", 0.9976, 0.328, 0.6592], ["N", 0.1726, 0.3509, 0.691], ["O", 0.2982, 0.4586, 0.953], ["O", 0.8463, 0.0607, 0.7649], ["O", 0.7356, 0.5364, 0.8], ["Sc", 0.8904, 0.2461, 0.7509], ["O", 0.7173, 0.269, 0.781], ["O", 0.4473, 0.2637, 0.691], ["O", 0.506, 0.2469, 0.8528], ["O", 0.9715, 0.2264, 0.5407], ["Sc", 0.5195, 0.2536, 0.6217], ["Sc", 0.2639, 0.8194, 0.5818], ["O", 0.216, 0.7326, 0.5155], ["N", 0.8705, 0.8844, 0.676], ["O", 0.8802, 0.3819, 0.4735], ["O", 0.5835, 0.4184, 0.606], ["O", 0.0381, 0.0157, 0.8861], ["O", 0.5066, 0.4143, 0.7671], ["O", 0.9848, 0.8244, 0.9605], ["O", 0.0278, 0.2078, 0.7971], ["O", 0.7806, 0.9741, 0.9472], ["Sc", 0.8178, 0.5627, 0.7322], ["O", 0.4669, 0.2246, 0.5584], ["O", 0.9166, 0.1645, 0.6865], ["O", 0.5213, 0.7329, 0.951], ["O", 0.6238, 0.1133, 0.7212], ["O", 0.2854, 0.7392, 0.8809], ["Sc", 0.1991, 0.5265, 0.6578], ["Sc", 0.6282, 0.3886, 0.8265], ["Sc", 0.4158, 0.0373, 0.5601], ["Sc", 0.1382, 0.6073, 0.9033], ["O", 0.1646, 0.4226, 0.5393], ["O", 0.1296, 0.12, 0.4718], ["Sc", 0.5258, 0.5771, 0.7302], ["O", 0.1668, 0.0328, 0.9693], ["Sc", 0.6162, 0.627, 0.9057], ["O", 0.7562, 0.7021, 0.8695], ["O", 0.0504, 0.7106, 0.8576], ["N", 0.1282, 0.6245, 0.9754], ["Sc", 0.5363, 0.2459, 0.4991], ["O", 0.9198, 0.0217, 0.5906], ["O", 0.3885, 0.8689, 0.7157], ["O", 0.1474, 0.8808, 0.6383], ["O", 0.9778, 0.4965, 0.8911], ["O", 0.3429, 0.3653, 0.615], ["O", 0.989, 0.5554, 0.5098], ["Sc", 0.911, 0.881, 0.7509], ["N", 0.1213, 0.6709, 0.6967], ["O", 0.3206, 0.2505, 0.4947], ["Sc", 0.379, 0.3816, 0.8989], ["Sc", 0.1696, 0.13, 0.911], ["N", 0.3722, 0.8792, 0.47], ["Sc", 0.0147, 0.0152, 0.6573], ["Sc", 0.2629, 0.2146, 0.6523], ["O", 0.2361, 0.7516, 0.7915], ["Sc", 0.7064, 0.7768, 0.661], ["N", 0.6155, 0.6501, 0.4933], ["Sc", 0.3636, 0.1259, 0.8315], ["Sc", 0.3942, 0.865, 0.7806], ["Sc", 0.8892, 0.8566, 0.5535], ["Sc", 0.3483, 0.6175, 0.8302], ["O", 0.9226, 0.692, 0.768], ["O", 0.3641, 0.8799, 0.981], ["O", 0.6591, 0.4613, 0.697], ["O", 0.5198, 0.0571, 0.4985], ["O", 0.2583, 0.5007, 0.7791], ["Sc", 0.5904, 0.747, 0.5619], ["O", 0.2773, 0.2441, 0.7831], ["O", 0.4722, 0.4453, 0.5079], ["Sc", 0.1335, 0.6032, 0.5571], ["O", 0.8712, 0.3768, 0.9888], ["Sc", 0.1593, 0.3725, 0.8189], ["Sc", 0.4616, 0.0322, 0.6906], ["Sc", 0.9682, 0.0002, 0.9485], ["Sc", 0.0749, 0.0868, 0.5574], ["Sc", 0.6185, 0.173, 0.8992], ["O", 0.8963, 0.3988, 0.7115], ["O", 0.2529, 0.2541, 0.8733], ["O", 0.9846, 0.9647, 0.507], ["Sc", 0.4151, 0.8667, 0.9052], ["O", 0.4773, 0.6853, 0.7842], ["N", 0.7175, 0.2275, 0.5134], ["Sc", 0.6924, 0.9004, 0.8759], ["O", 0.7171, 0.884, 0.8036], ["O", 0.5517, 0.9984, 0.9017], ["O", 0.0057, 0.9199, 0.8077], ["O", 0.7243, 0.5241, 0.9501], ["O", 0.1012, 0.1717, 0.6222], ["Sc", 0.9112, 0.6026, 0.838], ["Sc", 0.6694, 0.0671, 0.7887], ["O", 0.2699, 0.0825, 0.7012], ["O", 0.0129, 0.7437, 0.5803], ["Sc", 0.7314, 0.4848, 0.6339]]}, "definitions": "The barrier for holes is the channel's valence edge less the insulator's, and that for electrons is the insulator's conduction edge less the channel's. By our own rule, the glass's valence edge passes over one filled level for every 20 anions, which in oxides usually puts it 0.2 to 0.7 eV under the highest, and with nitrogen can put it further. Its conduction edge passes over up to as many empty levels that are spread over fewer than ten atoms.", "run_times": ["r²SCAN and HSE06 on the channel's crystal in our DFT code (8 atoms): 26 s on 16 vCPUs (Intel Xeon).", "melt, quench and vibrations of the glass with PET-MAD, 6 runs (107 atoms): 2,250 to 2,379 s each on 4 vCPUs (AMD EPYC).", "r²SCAN relaxation of the glass in our DFT code, 6 runs (107 atoms): 133 to 619 s each on 16 vCPUs (AMD EPYC, Intel Xeon).", "levels of the glass in our DFT code, once with HSE06 and twice with dielectric-dependent PBE0, 6 runs (107 atoms): 190 to 621 s each on 16 vCPUs (AMD EPYC, Intel Xeon).", "melt and quench of the insulator on the channel with PET-MAD, 10 runs (222 atoms): 523 to 1,394 s each on 16 vCPUs (AMD EPYC, Intel Xeon).", "r²SCAN relaxation of the stack in our DFT code, 10 runs (222 atoms): 98 to 248 s each on 16 vCPUs (AMD EPYC, Intel Xeon)."]}